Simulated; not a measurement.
{"formula": "SrNbAsO6", "space_group": "P312", "property": "effective masses", "method": {"name": "r²SCAN without spin–orbit coupling or phonons, as the bare bands' conductivity masses, averaged over each edge's carriers at 300 K", "program": "The DFT code and BoltzTraP2 26.3.1", "known_error": "We have no test on bands as narrow as its holes', whose masses depend strongly on the functional, and whose real carriers often hop as small polarons, while in our tests the electrons' masses of 12 semiconductors were 8% off HSE06's."}, "notes": ["A carrier's mass is the harmonic mean over directions.", "The distance to the next band is the least at one k-point, among the states within 0.1 eV of the edge.", "The remaining notes are on the crystal's structure and ground state.", "The gap in r²SCAN is typically 20 to 30% too narrow, by our tests."], "values": {"electron_mass_mₑ": 0.79, "electron_masses_by_direction_mₑ": {"in the ab plane": 0.59, "along c": 2.5}, "electron_density_of_states_mass_mₑ": 0.9, "effective_density_of_conduction_states_at_300_K_per_cm3": 2.2e+19, "conduction_bottom_at": "Γ", "distance_to_the_next_conduction_band_eV": 1.69, "hole_mass_mₑ": 8.9, "hole_masses_by_direction_mₑ": {"in the ab plane": 13, "along c": 5.5}, "hole_density_of_states_mass_mₑ": 16, "effective_density_of_valence_states_at_300_K_per_cm3": 1.6e+21, "valence_top_at": "M", "distance_to_the_next_valence_band_eV": 0.0}, "structure": {"cell": {"a": 5.134, "c": 5.333}, "sites": [["Sr", "1a", 0, 0, 0], ["Nb", "1d", "1/3", "2/3", 0.5], ["As", "1f", "2/3", "1/3", 0.5], ["O", "6l", 0.3944, 0.0215, 0.3022]], "relaxed_in": "r²SCAN", "starting_structure": "a calculated one from the Alexandria database"}, "ground_state": {"method": "r²SCAN", "program": "dft", "energy_above_hull_meV_per_atom": 71, "magnetic_order": "none"}, "run_times": {"this_property": ["r²SCAN single point with band energies, 2 runs (9 atoms, 81 k-points, bands at 65 k-points): 14 s each on 4 vCPUs (AMD EPYC).", "r²SCAN single point with band energies, 3 runs (9 atoms, 81 k-points): from 8 s to 15 s (both of those: bands at 320 k-points) on 16 vCPUs (AMD EPYC), summing to 32 s.", "BoltzTraP2, band interpolation and Boltzmann transport (9 atoms, 5 bands, 324 irreducible k-points): 9 s on 4 vCPUs (AMD EPYC).", "Together these used 11 vCPU-minutes."]}}